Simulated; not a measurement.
{"formula": "Ti4Nb3Pt2", "space_group": "P-3m1", "property": "optical response and colour of a metal", "method": {"name": "r²SCAN", "program": "dft", "known_error": "In our tests on 21 metals, its reflectance near 633 nm missed the measured one by 4 percentage points in the median, but by 19 to 28 in copper, TiN and AuAl₂, and in an earlier test by 38 in VN."}, "notes": ["The spectrum is that of independent particles, without local fields or spin–orbit coupling. The free electrons' damping isn't calculated, but taken as 0.1 eV. The transitions between bands are smeared by 0.1 eV, and their lifetimes, which would smooth peaks and dips, are left out.", "A reflectance is a flat surface's at normal incidence, and the colour is that of its mirror reflection in daylight. They and ε are means over polarisations. The film is free-standing and has that mean ε, and the sunlight is AM1.5G. The sphere is far smaller than the wavelength, and a value for a range is a mean over photon energy.", "The lowest plasmon is taken as the first energy at which ε₁ rises through zero with an ε₂ under 2, or under 5 if that zero is sharp. The strongest peak of energy loss can lie far higher. Over 8 eV ε₁ often grazes zero, so the plasmon can be many eV wide, and another zero could have counted. Its energy hasn't been tested against measurement."], "values": {"unscreened_plasma_energy_of_free_electrons_eV": 3.41, "least_unscreened_plasma_energy_over_polarisations_eV": 2.94, "polarisation_of_plasmon_and_onset": "across c", "lowest_plasmon_eV": 13.96, "interband_onset_eV": null, "reflectance_percent": {"450 nm": 63, "550 nm": 67, "633 nm": 70, "650 nm": 70}, "permittivity_at_633_nm": {"ε1": -12, "ε2": 39}, "interband_ε2": {"0.5 eV": 64, "0.75 eV": 62, "1 eV": 59, "1.25 eV": 60, "1.5 eV": 61, "2 eV": 37, "3 eV": 16, "5 eV": 11}, "plasmonic_quality_−ε1/ε2_at_633_nm": 0.32, "colour_CIELAB": {"L*": 86, "a*": -1, "b*": 3, "C*": 3}, "sunlight_absorbed_by_an_opaque_piece_percent": 33, "daylight_through_a_10_nm_film_percent": 12, "width_of_hyperbolic_range_eV": 0.0, "absorption_of_a_small_sphere_in_water_um2_per_um3": {"400 to 700 nm": 10, "700 to 1350 nm": 2.4}, "mean_interband_ε2_from_800_to_2500_nm": 60}, "structure": {"cell": {"a": 4.448, "c": 8.499}, "sites": [["Ti", "2c", 0, 0, 0.3258], ["Ti", "2d", "1/3", "2/3", 0.1037], ["Nb", "1a", 0, 0, 0], ["Nb", "2d", "1/3", "2/3", 0.4469], ["Pt", "2d", "1/3", "2/3", 0.7779]], "relaxed_in": "r²SCAN", "starting_structure": "a calculated one from the Alexandria database"}, "ground_state": {"method": "r²SCAN", "program": "dft", "energy_above_hull_meV_per_atom": 49, "magnetic_order": "none"}, "notes_on_the_results": {"notes": ["The free electrons' plasma energy is 3.41 eV (3.6 across c and 2.9 along c). The plasmon is given for light polarised across c, where the crystal conducts best. That polarisation's ε₁ first rises through zero at 0.46 eV, but with an ε₂ of 81 that is too damped to count as a plasmon. The lowest zero that is sharp, or has little loss, is the plasmon at 13.96 eV.", "For light polarised across c, the ε₂ of the transitions between bands is already over 1 at 0.3 eV, the lowest energy that is looked at, so no onset is given. A clear window, in which it stays under 1 just above the plasmon, is looked for only where the plasmon lies under 5 eV.", "The absorption of a small sphere of it in water has no strong, clear peak between 0.5 and 5 eV, but rises to 48 μm² per μm³ by 5 eV. The sphere's plasmon needs ε₁ near −3.5 and a small ε₂."]}, "run_times": {"this_property": ["r²SCAN single point with independent-particle optics (9 atoms, 450 k-points, 152 bands, k·p interpolation between the k-points): 1.8 min on 4 vCPUs (Intel Xeon)."]}}